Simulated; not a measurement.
{"formula": "CoCl3F4", "space_group": "P-1", "property": "magnetic ground state among collinear orders", "method": {"name": "r²SCAN+U+rVV10 (U = 2.3 eV on Co)", "program": "dft", "known_error": "On oxides and halides with a U in our tests, it told rightly whether a magnet has a net moment or is an antiferromagnet in 158 of 184, missed measured ordered moments by 0.3 μB on average, and gave an order to 10 of 11 that really have none. Its competing phases and elements may have used any of our builds. Put on one zero, their energies agreed within 0.13 meV per atom in nine of ten, but about one magnetic run in fifty ended in another state."}, "notes": ["The moments are spins alone, and a site's is that within a sphere whose radius is about 0.4 of its atom's shortest bond.", "A label such as Cl1 counts that element's sites, in the structure's order."], "caution": "Some of these results are doubtful; see the notes after them.", "values": {"magnetic_order": "antiferromagnetic", "kind_of_order_is_decided_in_this_method": true, "net_moment_μB_per_formula_unit": 0.0, "site_moments_μB": {"Co": [3.04, -3.04], "Cl1": [0.04, -0.04], "Cl2": [0.16, -0.16], "Cl3": [0.15, -0.15], "F1": [0.14, -0.14], "F2": [0.04, -0.04], "F3": [0.2, -0.2]}, "list_of_orders": [{"order": "the ground state's order (spins opposed in all of the Co–Co pairs at 3.15 Å, all at 3.86 Å and all at 7.90 Å)", "energy_meV_per_magnetic_atom": -69}, {"order": "spins opposed in all of the Co–Co pairs at 3.15 Å, none at 3.86 Å and all at 7.90 Å", "energy_meV_per_magnetic_atom": -8.7}, {"order": "spins opposed in all of the Co–Co pairs at 3.15 Å, all at 3.86 Å and none at 7.90 Å", "energy_meV_per_magnetic_atom": -7.3}, {"order": "parallel spins", "energy_meV_per_magnetic_atom": 0}]}, "structure": {"cell": {"a": 3.861, "b": 9.122, "c": 9.505, "alpha": 60.47, "beta": 92.78, "gamma": 88.34}, "sites": [["Co", "2i", -0.0354, 0.0181, 0.3262], ["Cl", "2i", 0.3324, 0.4094, 0.0369], ["Cl", "2i", 0.43, 0.6, 0.6223], ["Cl", "2i", 0.3074, 0.6175, 0.3032], ["F", "2i", 0.0739, 0.7903, 0.8805], ["F", "2i", 0.0283, 0.8466, 0.5685], ["F", "2i", -0.041, 0.8506, 0.2801], ["F", "2i", 0.5351, 0.9757, 0.6695]], "relaxed_in": "r²SCAN+U+rVV10 (U = 2.3 eV on Co)", "starting_structure": "a calculated one from the Alexandria database"}, "ground_state": {"method": "r²SCAN+U+rVV10", "program": "dft", "energy_above_hull_meV_per_atom": 63}, "notes_on_the_results": {"notes": ["By their coarse meshes of k-points, the list's energies can be several meV off.", "The crystal's relaxation moved far from the starting structure.", "Spins are opposed in all of the Co–Co pairs at 3.15 Å and in all at 3.86 Å. The spins form (1 0 −2) layers 1.1 to 1.8 Å apart, two up and two down. The pairs that F bridges at over 140° are Co–F–Co at 3.86 Å (175°), all opposed.", "This is the lowest state found from 29 collinear starts. The list's distances and energies, per Co, are from rougher runs with fewer k-points, on one structure close to the final one. With the two compared states relaxed and with the full k-points, this state lies 65 meV per Co below parallel spins. The list leaves out further states, from +1.3 up.", "The electrons with a U may settle in several states, and this is the lowest that a search found in this cell.", "The crystal comes out as a metal with its U, which suits insulators: a U favours moments, and an order of charges or orbitals that would open a gap can be missed."]}}